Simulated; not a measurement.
{"property": "formation energy and charge levels of a defect in a 2D semiconductor or insulator", "host": "monolayer SnO (litharge type)", "formula": "SnO", "defect": "an adatom of Li", "symbol": "Li_ad", "series": ["Adatoms on monolayer SnO, with what is put in changing", "Monolayers with Li as an adatom, with the host changing"], "method": "Plane-wave PAW DFT in our DFT code, on a free-standing monolayer that repeats only in its plane, with no symmetry and no vibrations. r²SCAN+rVV10 made 104 rough relaxations in a cell of 64 sites at one k-point, from different sites, remade bonds, random moves and net spins, and from the lowest neutral shapes among 120 relaxations in a learned potential. The search had no starts from the learned potential PET-MAD. In 3,051 other cases its starts gave a neutral form over 0.1 eV (4% of a typical gap) below the other first starts' in 1.0%, and such a form of another defect in 2.4%. That test covered only neutral states. r²SCAN+rVV10 relaxed the lowest few at each charge in the main cell of 100 sites at Γ, and HSE06, which has no dispersion here, relaxed the lowest few of those, and each charge's shape at the next. r²SCAN+rVV10 also tried HSE06's lowest. rev-vdW-DF2 relaxed only r²SCAN+rVV10's lowest, or failing that HSE06's. Each of these three functionals has its own lattice, which is held. Forces were brought under 0.025 eV/Å. The charges from −2 to +2 were tried. The screened hybrid is a single point on HSE06's structure. It is r²SCAN with a share of exact exchange that follows the sheet's calculated screening, from 21% at short range to 100% at long range. Spin–orbit coupling is only in the values that name it, which are single points with any moment along the normal. Each listed charge's lowest state in the main cell was tested by our DFT code's search for lower electronic states. A charged cell is corrected to a lone defect by our own form of the dielectric-slab correction (after Komsa and others, Phys. Rev. X 4, 031044), with r²SCAN+rVV10's static polarisabilities and the far atoms' potentials.", "lab_check_and_known_error": "This kind missed its lab check for levels, sites and ionisation energies, and passed it for the type of doping. The levels were measured by tunnelling in Mo and W dichalcogenides on substrates, while these sheets are free, and are themselves uncertain by 0.1 to 0.35 eV. With spin–orbit shifts added, HSE06's one-electron levels missed 21 measured depths by 0.30 eV on average (14% of the gap, against a mark of 10%), mostly by being shallower, and ordered 87% of clearly different pairs rightly. Its charge transition levels missed 12 by 0.29 eV (15%), the screened hybrid's by 0.27 (14%), and both ordered only 55% rightly. HSE06 had the measured type of doping in 24 of 26 cases, and the site, shape or spin in 10 of 14, some of them measured on thicker crystals, and two hosts' ionisation energies missed by 3% on average. Before doubtful measurements were set aside those were 25 of 29, 10 of 15 and, for three hosts, 6%. No formation energy was checked against a measurement. In r²SCAN+rVV10, and mostly in Mo and W dichalcogenides, a cell about twice as large moved formation energies and levels by 0.02 eV on average (under 1% of the mean energy or gap), though a shallow carrier's can move by 0.2. In that functional VASP repeated 49 formation energies to 0.02 eV on average (0.7% of their mean size), and 99 levels to under 0.01 eV (0.3% of the gap). In 59 cases from across this kind, a search with three times the starts found an HSE06 state that was over 0.1 eV lower (4% of a typical gap) at 10 of 195 charges, by up to 0.85 eV, though at none in a Mo or W dichalcogenide.", "definitions": "A defect counts as named while its guests stay near their sites and no other atom leaves its own by most of a bond. Other defects of the same atoms, such as swaps, weren't searched in full. Charge transition levels are thermodynamic, between the lowest shapes and spins found at each charge, and include the weakly screened energy of charging a sheet in vacuum. Of the band gaps, only the screened hybrid's and G₀W₀'s have that energy too, so a level just beyond another method's edge (a negative depth) can be inside a free sheet's gap. The screened hybrid's depths can be a few tenths of an eV too large, as its gap is mostly wider than G₀W₀'s and lacks spin–orbit coupling. A substrate or a dielectric would narrow the gap, and make donors and acceptors shallower. A carrier spreads over the cell if its mean weight on the outer half of the atoms is over 60% of that on all. A charge that is only such a carrier isn't counted, and a method that doesn't hold a charge has no value for its levels. A defect that is positive at mid-gap acts as a donor, and one that is negative as an acceptor, while a neutral one may still be a deep trap. There two charges are given where a level lies within 0.1 eV, and a neutral defect's spread carrier counts as given up. The screening length is 2π times the in-plane polarisability. One-electron levels are Kohn–Sham eigenvalues above that method's valence band, aligned by the far atoms with no charge correction. They're among the ten bands on either side of the last filled one, less those that spread over the cell. Without spin or spin–orbit coupling each holds two electrons. HSE06's solid reservoirs have r²SCAN+rVV10's cells, which are scaled to its own minimum unless they hold layers, chains or molecules. In a limit that is rich in one of the host's elements, the monolayer sets the other's, and no further compound is considered. A method in which the monolayer is unstable against its elements has no such limits. Heights count from the bent sheet, and nearest atoms are in Å from the defect's middle, with z along the normal. Moments are Hirshfeld's. A small v is a vacancy.", "notes": ["The defects' structures include a slight distortion of the whole sheet.", "In HSE06 and r²SCAN+rVV10 neutral Li_ad is metastable, since the same atoms are lower as another defect, which is described at the end. No barrier between them was calculated, and no other neutral value is of that form.", "Li_ad(0) is counted, in r²SCAN+rVV10 and the runs that start from it, with another shape. There: One O lies 1.03 Å along the normal and 0.78 Å sideways from a site of O, with 1 Li at 1.86 Å and 3 Sn at 2.19 Å. From it, that site's other neighbours are 4 O at 2.63 (×2) and 3.05 (×2) Å and 1 Sn at 3.40 Å. One Li lies 0.80 Å beyond the sheet's outer plane of atoms, bridging two atoms, with 2 O at 1.86 and 1.94 Å and 5 Sn at 2.74 (×2), 3.04 and 3.14 (×2) Å. The sheet bends by 0.3 Å across the cell.", "Li_ad(-2) fits the model of its charge poorly, so its correction is less sure.", "At the charge +2, r²SCAN+rVV10 didn't hold a further hole at the defect.", "In the screened hybrid the charge -2 isn't listed as stable, since it's the lowest only at Fermi levels where the perfect sheet itself traps carriers, or within 0.05 eV of those."], "host_values": {"lattice_constants_Å": {"HSE06": [3.778], "r²SCAN+rVV10": [3.755], "rev-vdW-DF2": [3.815]}, "bonds_in_HSE06_Å": {"Sn–O": [2.22]}, "band_gap_eV": {"HSE06": 3.99, "screened hybrid": 5.62, "r²SCAN+rVV10": 3.42, "rev-vdW-DF2": 3.05, "r²SCAN+rVV10 with spin–orbit coupling": 3.41, "G₀W₀ from r²SCAN, on HSE06's structure": 5.5}, "valence_band_from_the_vacuum_eV": {"HSE06": -6.1, "screened hybrid": -7.05, "r²SCAN+rVV10": -5.85, "rev-vdW-DF2": -5.58, "r²SCAN+rVV10 with spin–orbit coupling": -5.86}, "static_screening_length_in_r²SCAN+rVV10_Å": 35.6, "carriers_trapped_by_the_perfect_sheet": {"about": "In the same cells and methods, the sheet with no defect was searched for a pair of holes or of electrons that traps itself, from joined atoms and broken bonds, and in HSE06 for a single carrier, from a few distortions. A positive depth means that they are lower trapped than in the band, and a negative one that the state is metastable. No barrier to trapping was calculated, and none of this was checked against a measurement.", "states": [{"carriers": "an electron", "structure_in_HSE06": "Of the host's atoms, these have drawn apart: O–Sn from 2.22 to 3.40 Å (×2). The sheet bends by 0.2 Å across the cell. The largest moment is 0.62 μB, on Sn.", "transition": "(0/-1)", "below_the_conduction_band_eV": {"HSE06": 0.28, "screened hybrid": 0.99}}, {"carriers": "two electrons", "structure_in_HSE06": "Of the host's atoms, these have drawn together: Sn–Sn from 3.78 to 2.96 Å. Of the host's atoms, these have drawn apart: O–Sn from 2.22 to 3.37 Å (×2) and O–Sn from 2.22 to 3.41 Å (×2). The sheet bends by 0.2 Å across the cell.", "transition": "(0/-2)", "below_the_conduction_band_eV": {"HSE06": 0.14, "screened hybrid": 0.84, "r²SCAN+rVV10": -0.21}}, {"carriers": "a hole", "structure_in_HSE06": "No bond is made or broken. The largest moment is 0.52 μB, on Sn.", "transition": "(+1/0)", "above_the_valence_band_eV": {"HSE06": 0.01, "screened hybrid": 0.78}}, {"carriers": "two holes", "structure_in_HSE06": "One O lies 0.25 Å from the sheet's middle plane, with 1 O at 1.45 Å and 2 Sn at 2.18 and 2.20 Å. A site of O is empty, and around it Sn–Sn is 3.74, 3.85, 3.89, 4.02, 4.16 and 4.33 Å, against 3.54 and 3.78 Å in the perfect sheet. Of the host's atoms, these have drawn apart: O–Sn from 2.22 to 2.68 Å and O–Sn from 2.22 to 2.90 Å. The sheet bends by 0.3 Å across the cell.", "transition": "(+2/0)", "above_the_valence_band_eV": {"HSE06": -1.02, "screened hybrid": -0.39, "r²SCAN+rVV10": -1.55}}]}, "formation_energy_eV_per_formula_unit": {"HSE06": -2.35, "r²SCAN+rVV10": -2.63, "rev-vdW-DF2": -2.62}}, "formation_energy_when_neutral_eV": {"caution": "Some of these results are doubtful; see the notes after them.", "from bcc Li": {"HSE06": 0.51, "r²SCAN+rVV10": 0.58, "rev-vdW-DF2": 0.5}, "notes_on_the_results": {"caution": ["In HSE06 the neutral adatom has moved one of the sheet's atoms 1.3 Å off its site, so this isn't a plain adatom's value. At the charge 0, r²SCAN+rVV10 has another shape or spin than HSE06, and rev-vdW-DF2 starts from that. At the charge 0 the same atoms were 0.5 eV lower as another defect, in HSE06, which isn't counted."]}}, "energy_released_as_the_free_neutral_atom_joins_the_sheet_eV": {"HSE06": 1.04, "r²SCAN+rVV10": 1.04, "rev-vdW-DF2": 1.06}, "charge_with_the_Fermi_level_at_mid_gap": {"HSE06": "+1", "screened hybrid": "+1", "r²SCAN+rVV10": "+1", "rev-vdW-DF2": "+1"}, "charges_stable_within_the_gap": {"HSE06": [1, 0, -1], "screened hybrid": [1, 0, -1]}, "charge_transition_levels": [{"transition": "(+1/0)", "caution": "Some of these results are doubtful; see the notes after them.", "from_the_vacuum_eV": {"HSE06": -3.71, "screened hybrid": -3.85, "r²SCAN+rVV10": -3.76, "rev-vdW-DF2": -3.62, "r²SCAN+rVV10 with spin–orbit coupling": -3.77}, "above_the_valence_band_eV": {"HSE06": 2.39, "screened hybrid": 3.2, "r²SCAN+rVV10": 2.09, "rev-vdW-DF2": 1.96, "r²SCAN+rVV10 with spin–orbit coupling": 2.09}, "below_the_conduction_band_eV": {"HSE06": 1.6, "screened hybrid": 2.42, "r²SCAN+rVV10": 1.32, "rev-vdW-DF2": 1.08, "r²SCAN+rVV10 with spin–orbit coupling": 1.32}, "notes_on_the_results": {"caution": ["In HSE06 the neutral adatom has moved one of the sheet's atoms 1.3 Å off its site, so this isn't a plain adatom's value. At the charge 0, r²SCAN+rVV10 has another shape or spin than HSE06, and rev-vdW-DF2 starts from that. At the charge 0 the same atoms were 0.5 eV lower as another defect, in HSE06, which isn't counted."]}}, {"transition": "(0/-1)", "caution": "Some of these results are doubtful; see the notes after them.", "from_the_vacuum_eV": {"HSE06": -3.12, "screened hybrid": -3.14, "r²SCAN+rVV10": -3.11, "rev-vdW-DF2": -3.15, "r²SCAN+rVV10 with spin–orbit coupling": -3.14}, "above_the_valence_band_eV": {"HSE06": 2.98, "screened hybrid": 3.92, "r²SCAN+rVV10": 2.74, "rev-vdW-DF2": 2.43, "r²SCAN+rVV10 with spin–orbit coupling": 2.72}, "below_the_conduction_band_eV": {"HSE06": 1.01, "screened hybrid": 1.7, "r²SCAN+rVV10": 0.67, "rev-vdW-DF2": 0.62, "r²SCAN+rVV10 with spin–orbit coupling": 0.69}, "notes_on_the_results": {"caution": ["In HSE06 the neutral adatom has moved one of the sheet's atoms 1.3 Å off its site, so this isn't a plain adatom's value. At the charge 0, r²SCAN+rVV10 has another shape or spin than HSE06, and rev-vdW-DF2 starts from that. At the charge 0 the same atoms were 0.5 eV lower as another defect, in HSE06, which isn't counted. At the charge -1 the same atoms were 0.5 eV lower as another defect, in HSE06, which isn't counted."]}}, {"transition": "(-1/-2)", "caution": "Some of these results are doubtful; see the notes after them.", "from_the_vacuum_eV": {"HSE06": -1.78, "screened hybrid": -1.97, "r²SCAN+rVV10": -1.87, "rev-vdW-DF2": -1.45, "r²SCAN+rVV10 with spin–orbit coupling": -1.89}, "above_the_valence_band_eV": {"HSE06": 4.32, "screened hybrid": 5.09, "r²SCAN+rVV10": 3.98, "rev-vdW-DF2": 4.13, "r²SCAN+rVV10 with spin–orbit coupling": 3.97}, "below_the_conduction_band_eV": {"HSE06": -0.33, "screened hybrid": 0.53, "r²SCAN+rVV10": -0.57, "rev-vdW-DF2": -1.08, "r²SCAN+rVV10 with spin–orbit coupling": -0.56}, "notes_on_the_results": {"caution": ["In HSE06 and the screened hybrid the perfect sheet's own level for trapped electrons is deeper than this one or within 0.2 eV of it, so in this step the defect holds them little better, if at all. At the charge -1 the same atoms were 0.5 eV lower as another defect, in HSE06, which isn't counted. At the charge -2 the same atoms were 2.2 eV lower as another defect, in r²SCAN+rVV10's rough search, though against the neutral state the counted one then gained most of that in the main cell."]}}], "agreement_of_the_methods": "HSE06, r²SCAN+rVV10 and rev-vdW-DF2 agree on the sign of the formation energy from the elements, and span 0.08 eV, or 14% of the largest. HSE06, screened hybrid, r²SCAN+rVV10 and rev-vdW-DF2 agree on its charge at mid-gap. From the vacuum, the 4 functionals' (+1/0) levels span 0.23 eV, or 6% of HSE06's gap. From the vacuum, the 4 functionals' (0/-1) levels span 0.04 eV, or 1% of HSE06's gap. From the vacuum, the 4 functionals' (-1/-2) levels span 0.52 eV, or 13% of HSE06's gap.", "states": [{"charge": 1, "method": "HSE06", "net_spin_μB": 0, "structure": "One O lies 1.00 Å along the normal and 0.81 Å sideways from a site of O, with 1 Li at 1.88 Å and 3 Sn at 2.12 and 2.22 (×2) Å. From it, that site's other neighbours are 1 Sn at 3.50 Å. One Li lies 0.80 Å beyond the sheet's outer plane of atoms, bridging two atoms, with 2 O at 1.88 and 2.01 Å and 5 Sn at 2.79 (×2), 2.88 and 3.19 (×2) Å. The sheet bends by 0.3 Å across the cell.", "Bader_charges_e": ["O -1.42", "Li +0.90"], "one_electron_levels_in_the_gap_eV": {"HSE06": ["3.46: empty, 70% on Sn, 29% on O", "3.77: empty, 66% on Sn, 28% on O, 7% on Li", "3.92: empty, 67% on Sn, 29% on O"], "r²SCAN+rVV10 with spin–orbit coupling": ["2.83 (×2): empty", "3.19 (×2): empty", "3.34 (×2): empty"]}, "charge_correction_eV": 0.78, "nearest_atoms": ["O -0.26 0.00 1.16", "Li 1.32 0.00 2.17", "Sn 0.81 0.00 -0.66", "O 2.55 0.00 0.58", "Sn -2.78 0.00 -1.25", "O -2.50 -1.67 0.02", "O -2.50 1.67 0.03", "Sn -0.96 -2.09 1.41", "Sn -0.96 2.10 1.41", "O 0.88 -2.18 0.14", "O 0.87 2.18 0.13", "Sn 2.68 2.29 1.33", "Sn 2.68 -2.29 1.33"], "next_states_found": [{"higher_by_eV": {"HSE06": 0.02}, "net_spin_μB": 0, "structure": "One Sn lies 0.70 Å outwards and 0.82 Å sideways from a site of Sn, with 3 O at 2.08 (×2) and 2.20 Å and 1 Li at 2.91 Å. From it, that site's other neighbours are 1 O at 3.62 Å. One O lies 1.09 Å along the normal and 0.68 Å sideways from a site of O, with 1 Li at 1.82 Å and 2 Sn at 2.08 and 2.14 Å. From it, that site's other neighbours are 2 Sn at 2.48 and 3.79 Å. One Li lies 1.09 Å from the sheet's middle plane, in a hollow, with 3 O at 1.82, 1.87 and 1.89 Å and 4 Sn at 2.70, 2.81, 2.91 and 3.00 Å. Those two sites are 2.22 Å apart. Of the host's atoms, these have drawn apart: O–Sn from 2.22 to 3.00 Å. The sheet bends by 0.5 Å across the cell."}]}, {"charge": 0, "method": "HSE06", "net_spin_μB": 1, "structure": "One Sn lies 0.71 Å outwards and 1.04 Å sideways from a site of Sn, with 2 O at 2.15 Å and 1 Li at 2.81 Å. From it, that site's other neighbours are 2 O at 3.39 and 3.62 Å. One O lies 0.96 Å along the normal and 0.74 Å sideways from a site of O, with 1 Li at 2.03 Å and 3 Sn at 2.12 (×2) and 2.23 Å. From it, that site's other neighbours are 1 Sn at 3.46 Å. One Li lies 0.16 Å beyond the sheet's outer plane of atoms, in a hollow, with 3 O at 1.89 and 2.03 (×2) Å and 4 Sn at 2.59, 2.79, 2.81 and 3.18 Å. Those two sites are 4.38 Å apart. The sheet bends by 0.3 Å across the cell.", "largest_moments_μB": ["Sn 0.63", "Li 0.09"], "Bader_charges_e": ["Sn +0.67", "O -1.39", "Li +0.88"], "one_electron_levels_in_the_gap_eV": {"HSE06": ["0.07 (×2): up, filled, 60% on Sn, 40% on O", "1.37: up, filled, 69% on Sn, 17% on O, 14% on Li", "3.53: up, empty, 72% on Sn, 28% on O", "3.61: up, empty, 72% on Sn, 25% on O", "0.08 (×2): down, filled, 60% on Sn, 40% on O", "3.10: down, empty, 68% on Sn, 18% on O, 14% on Li", "3.54: down, empty, 72% on Sn, 28% on O", "3.74: down, empty, 72% on Sn, 25% on O"], "r²SCAN+rVV10 with spin–orbit coupling": ["2.01: filled", "2.89: empty", "3.25 (×2): empty"]}, "nearest_atoms": ["Sn 1.74 -2.03 2.14", "O -1.19 1.53 1.07", "Li -0.34 -0.24 1.53", "O 0.99 -3.23 0.53", "O -1.29 -1.30 0.29", "Sn -1.15 0.51 -0.80", "O 0.88 0.55 0.12", "Sn -3.19 2.18 1.39", "O 2.99 -1.39 0.52", "O 0.54 3.79 -0.03", "Sn -1.15 4.05 -1.30", "Sn 0.89 2.26 1.39", "O -2.82 3.81 -0.01", "O -3.37 0.42 0.13", "Sn -0.88 -3.14 -0.78", "Sn -3.24 -1.50 1.23", "Sn 2.79 -3.26 -0.83", "Sn 2.73 0.33 -0.86", "Sn 0.94 -5.27 1.45", "Sn 5.02 -1.45 1.32"], "next_states_found": [{"higher_by_eV": {"HSE06": 0.05}, "net_spin_μB": 1, "structure": "One O lies 0.56 Å along the normal and 0.72 Å sideways from a site of O, with 3 Sn at 2.09 Å. One Sn lies 0.72 Å outwards and 0.91 Å sideways from a site of Sn, with 2 O at 2.13 and 2.23 Å, 1 Li at 2.71 Å and 1 Sn at 3.24 Å. From it, that site's other neighbours are 1 O at 3.54 Å. One O lies 0.89 Å along the normal and 0.85 Å sideways from a site of O, with 1 Li at 1.85 Å and 2 Sn at 2.11 and 2.13 Å. From it, that site's other neighbours are 2 Sn at 2.49 and 3.73 Å. One Li lies 1.08 Å along the normal and 1.23 Å sideways from a site of O, with 3 O at 1.85, 1.88 and 1.94 Å and 4 Sn at 2.71, 2.73, 2.80 and 3.07 Å. Of the host's atoms, these have drawn apart: O–Sn from 2.22 to 3.05 Å. The sheet bends by 0.3 Å across the cell."}, {"higher_by_eV": {"HSE06": 0.16}, "net_spin_μB": 1, "structure": "One O lies 1.03 Å along the normal and 0.83 Å sideways from a site of O, with 1 Li at 1.85 Å and 3 Sn at 2.20 Å. From it, that site's other neighbours are 1 Sn at 3.42 Å. One Li lies 0.76 Å beyond the sheet's outer plane of atoms, bridging two atoms, with 2 O at 1.85 and 1.90 Å and 5 Sn at 2.74 (×2), 3.03 and 3.16 (×2) Å. Around a taken site of O, Sn–Sn has closed from 3.78 to 3.30 Å. The sheet bends by 0.3 Å across the cell."}]}, {"charge": -1, "method": "HSE06", "net_spin_μB": 0, "structure": "One O lies 0.55 Å along the normal and 0.82 Å sideways from a site of O, with 3 Sn at 2.07, 2.09 and 2.12 Å. One Sn lies 0.76 Å outwards and 0.87 Å sideways from a site of Sn, with 2 O at 2.22 and 2.28 Å, 1 Li at 2.64 Å and 1 Sn at 2.98 Å. From it, that site's other neighbours are 1 O at 3.56 Å. One O lies 0.87 Å along the normal and 0.86 Å sideways from a site of O, with 1 Li at 1.88 Å and 3 Sn at 2.13, 2.22 and 2.34 Å. From it, that site's other neighbours are 1 Sn at 3.76 Å. One Li lies 1.06 Å along the normal and 1.22 Å sideways from a site of O, with 3 O at 1.88 (×2) and 1.98 Å and 4 Sn at 2.64, 2.75, 2.78 and 3.06 Å. Of the host's atoms, these have drawn apart: O–Sn from 2.22 to 2.98 Å (×2) and O–Sn from 2.22 to 3.04 Å. The sheet bends by 0.3 Å across the cell.", "Bader_charges_e": ["O -1.34", "Sn +0.47", "O -1.39", "Li +0.87"], "one_electron_levels_in_the_gap_eV": {"HSE06": ["0.05: filled, 63% on Sn, 37% on O", "0.14: filled, 60% on Sn, 40% on O", "0.23: filled, 60% on Sn, 40% on O", "1.91: filled, 75% on Sn, 18% on O, 7% on Li", "3.66: empty, 71% on Sn, 28% on O", "3.76: empty, 71% on Sn, 28% on O", "3.84: empty, 71% on Sn, 29% on O", "3.94: empty, 69% on Sn, 29% on O"], "r²SCAN+rVV10 with spin–orbit coupling": ["0.08 (×2): filled", "0.19 (×2): filled", "0.24 (×2): filled", "1.86 (×2): filled", "3.08 (×2): empty", "3.19 (×2): empty"]}, "charge_correction_eV": 0.69, "nearest_atoms": ["O 0.77 -2.17 -0.48", "Sn 1.09 -0.24 1.98", "O -0.87 -0.26 0.94", "Li -0.54 1.59 1.01", "O 0.52 2.47 -0.26", "O -2.29 2.17 0.30", "O 2.40 0.16 0.16", "Sn -1.11 -1.39 -0.85", "Sn 2.67 -1.58 -1.13", "Sn 0.99 -3.17 1.38", "Sn -3.03 0.44 1.47", "Sn -1.21 2.62 -1.45", "O 2.86 -3.44 0.25", "O -1.61 -3.32 -0.07", "O -3.38 -1.28 0.33", "Sn 0.69 4.39 0.87", "Sn 2.42 2.02 -1.12", "O 0.70 -5.41 -0.56", "O -1.20 4.49 -0.45", "Sn 4.36 0.38 1.32"], "next_states_found": [{"higher_by_eV": {"HSE06": 0.29}, "net_spin_μB": 0, "structure": "One O lies 1.03 Å along the normal and 0.88 Å sideways from a site of O, with 1 Li at 1.83 Å and 3 Sn at 2.17 (×2) and 2.27 Å. From it, that site's other neighbours are 1 Sn at 3.38 Å. One Li lies 0.71 Å beyond the sheet's outer plane of atoms, bridging two atoms, with 2 O at 1.83 and 1.87 Å and 5 Sn at 2.72 (×2), 3.12 and 3.15 (×2) Å. Of the host's atoms, these have drawn together: Sn–Sn from 3.78 to 3.08 Å. Of the host's atoms, these have drawn apart: O–Sn from 2.22 to 2.84 Å and O–Sn from 2.22 to 3.02 Å. The sheet bends by 0.4 Å across the cell."}]}, {"charge": -2, "method": "HSE06", "net_spin_μB": 1, "structure": "One Sn lies 1.13 Å outwards and 0.75 Å sideways from a site of Sn, with 1 O at 2.22 Å, 1 Li at 2.80 Å and 2 Sn at 2.99 and 3.26 Å. From it, that site's other neighbours are 3 O at 3.28, 3.72 and 4.33 Å. One Sn lies 0.45 Å outwards and 0.83 Å sideways from a site of Sn, with 2 O at 2.09 and 2.20 Å and 2 Sn at 2.99 and 3.31 Å. From it, that site's other neighbours are 2 O at 3.31 and 3.33 Å. One O lies 0.69 Å along the normal and 0.63 Å sideways from a site of O, with 3 Sn at 2.08 (×2) and 2.12 Å. From it, that site's other neighbours are 1 Sn at 3.23 Å. One Li lies 1.82 Å beyond the sheet's outer plane of atoms, with 3 Sn at 2.78, 2.80 and 3.03 Å. The sheet bends by 0.4 Å across the cell.", "largest_moments_μB": ["Sn 0.59", "Sn 0.11"], "Bader_charges_e": ["Sn -0.23", "Sn +0.91", "O -1.35", "Li +0.86"], "one_electron_levels_in_the_gap_eV": {"HSE06": ["0.03: up, filled, 61% on Sn, 39% on O", "0.22: up, filled, 60% on Sn, 40% on O", "1.41: up, filled, 71% on Sn, 15% on O, 14% on Li", "1.94: up, filled, 79% on Sn, 16% on O, 5% on Li", "3.40: up, empty, 50% on Sn, 37% on Li, 13% on O", "3.79: up, empty, 69% on Sn, 25% on O, 6% on Li", "3.87: up, empty, 65% on Sn, 26% on O, 9% on Li", "0.04: down, filled, 61% on Sn, 39% on O", "0.23: down, filled, 60% on Sn, 39% on O", "1.54: down, filled, 72% on Sn, 15% on O, 13% on Li", "3.21: down, empty, 74% on Sn, 18% on O, 9% on Li", "3.49: down, empty, 51% on Sn, 36% on Li, 14% on O", "3.84: down, empty, 68% on Sn, 25% on O, 7% on Li"], "r²SCAN+rVV10 with spin–orbit coupling": ["0.06 (×2): filled", "0.28 (×2): filled", "1.33: filled", "1.45: filled", "1.76: filled", "2.73: empty", "3.03: empty", "3.13: empty", "3.25: empty", "3.29: empty"]}, "charge_correction_eV": 2.74, "nearest_atoms": ["Sn 0.89 0.64 2.13", "Sn 3.69 -0.19 1.48", "O -3.66 -1.92 0.56", "Li -1.65 1.57 2.82", "O 4.24 1.60 0.33", "O 0.73 1.65 0.16", "Sn -3.02 0.00 0.98", "Sn -4.99 -1.90 -1.04", "O 2.73 -0.46 -0.36", "Sn -3.25 -3.91 1.16", "O -1.70 -3.78 -0.26", "O -1.57 -0.33 -0.47", "Sn -1.27 -2.11 -1.60", "O 6.61 -0.25 -0.11", "O -5.09 -3.98 -0.13", "O -4.90 0.27 -0.07", "O 4.70 -2.48 -0.69", "Sn -2.75 3.69 0.96", "O 0.60 -2.47 -0.86", "O -6.79 -1.76 0.12", "Sn 6.14 1.62 -1.00", "Sn 0.79 3.74 1.12", "Sn 2.54 1.54 -1.10", "O -2.83 2.00 -0.32", "Sn -0.95 1.58 -1.28"], "next_states_found": [{"higher_by_eV": {"HSE06": 0.16}, "net_spin_μB": 1, "structure": "One Sn lies 1.02 Å outwards and 0.52 Å sideways from a site of Sn, with 1 O at 2.24 Å, 1 Li at 2.87 Å and 1 Sn at 3.05 Å. From it, that site's other neighbours are 3 O at 3.02, 3.53 and 4.02 Å. One Li lies 1.94 Å beyond the sheet's outer plane of atoms, in a hollow, with 3 Sn at 2.81, 2.83 and 2.87 Å. Of the host's atoms, these have drawn apart: O–Sn from 2.22 to 3.09 Å, O–Sn from 2.22 to 3.31 Å and O–Sn from 2.22 to 3.33 Å. The sheet bends by 0.3 Å across the cell."}, {"higher_by_eV": {"HSE06": 1.8}, "net_spin_μB": 1, "structure": "One Li lies 2.01 Å beyond the sheet's outer plane of atoms, in a hollow, with 4 Sn at 3.00 (×2) and 3.15 (×2) Å. Of the host's atoms, these have drawn together: Sn–Sn from 3.78 to 3.10 Å. Of the host's atoms, these have drawn apart: O–Sn from 2.22 to 3.24 Å, O–Sn from 2.22 to 3.28 Å and O–Sn from 2.22 to 3.29 Å (×2). The sheet bends by 0.1 Å across the cell."}]}], "lowest_neutral_shapes_of_the_search": [{"method": "r²SCAN+rVV10, roughly, in the small cell", "above_the_lowest_eV": 0.0, "net_spin_μB": 1, "structure": "One Sn lies 0.65 Å outwards and 0.88 Å sideways from a site of Sn, with 2 O at 2.14 and 2.22 Å, 1 Li at 2.69 Å and 1 Sn at 3.20 Å. From it, that site's other neighbours are 2 O at 2.95 and 3.46 Å. One O lies 0.84 Å along the normal and 0.77 Å sideways from a site of O, with 1 Li at 1.87 Å and 3 Sn at 2.12, 2.14 and 2.42 Å. From it, that site's other neighbours are 4 O at 2.76, 2.83 (×2) and 3.15 Å and 1 Sn at 3.60 Å. One Li lies 1.18 Å along the normal and 1.28 Å sideways from a site of O, with 3 O at 1.88 (×2) and 1.96 Å and 4 Sn at 2.69, 2.75, 2.78 and 3.06 Å. Those two sites are 2.21 Å apart. Of the host's atoms, these have drawn apart: O–Sn from 2.21 to 3.04 Å. The sheet bends by 0.3 Å across the cell."}, {"method": "r²SCAN+rVV10, roughly, in the small cell", "above_the_lowest_eV": 0.01, "net_spin_μB": 1, "structure": "One Sn lies 0.67 Å outwards and 1.01 Å sideways from a site of Sn, with 2 O at 2.13 and 2.16 Å and 1 Li at 2.79 Å. From it, that site's other neighbours are 2 O at 3.33 and 3.53 Å. One O lies 0.94 Å along the normal and 0.65 Å sideways from a site of O, with 1 Li at 2.03 Å and 3 Sn at 2.13 (×2) and 2.22 Å. From it, that site's other neighbours are 4 O at 2.48, 2.61, 2.96 and 3.04 Å and 1 Sn at 3.43 Å. One Li lies 0.20 Å beyond the sheet's outer plane of atoms, in a hollow, with 3 O at 1.90, 2.00 and 2.03 Å and 4 Sn at 2.60, 2.79 (×2) and 3.14 Å. Those two sites are 4.35 Å apart. The sheet bends by 0.2 Å across the cell."}, {"method": "r²SCAN+rVV10, roughly, in the small cell", "above_the_lowest_eV": 0.06, "net_spin_μB": 1, "structure": "One O lies 1.02 Å along the normal and 0.75 Å sideways from a site of O, with 1 Li at 1.86 Å and 3 Sn at 2.19 (×2) and 2.21 Å. From it, that site's other neighbours are 4 O at 2.63 (×2) and 3.05 (×2) Å and 1 Sn at 3.41 Å. One Li lies 0.79 Å beyond the sheet's outer plane of atoms, bridging two atoms, with 2 O at 1.86 and 1.96 Å and 5 Sn at 2.74 (×2), 3.03 and 3.14 (×2) Å. The sheet bends by 0.2 Å across the cell."}, {"method": "r²SCAN+rVV10, roughly, in the small cell", "above_the_lowest_eV": 0.15, "net_spin_μB": 1, "structure": "One O lies 0.92 Å along the normal and 0.81 Å sideways from a site of O, with 1 Li at 1.94 Å and 3 Sn at 2.10 and 2.22 (×2) Å. From it, that site's other neighbours are 4 O at 2.65, 2.70, 2.97 and 3.05 Å and 1 Sn at 3.45 Å. One Li lies 0.72 Å beyond the sheet's outer plane of atoms, bridging two atoms, with 2 O at 1.94 and 1.97 Å and 4 Sn at 2.77, 2.83, 2.86 and 3.12 Å. Of the host's atoms, these have drawn together: Sn–Sn from 3.76 to 3.20 Å. Of the host's atoms, these have drawn apart: O–Sn from 2.21 to 2.88 Å and O–Sn from 2.21 to 2.96 Å. The sheet bends by 0.3 Å across the cell."}], "the_same_neutral_atoms_as_another_defect": {"lower_by_eV": {"HSE06": 0.51, "r²SCAN+rVV10": 0.53}, "method": "HSE06", "net_spin_μB": 1, "structure": "One Sn lies 0.93 Å outwards and 1.04 Å sideways from a site of Sn, with 2 O at 2.22 Å, 1 Li at 2.63 Å and 2 Sn at 3.31 Å. From it, that site's other neighbours are 2 O at 4.05 Å. One Li lies 1.03 Å inwards and 0.61 Å sideways from a site of Sn, with 4 O at 1.88 (×2) and 2.12 (×2) Å and 5 Sn at 2.63, 2.89, 2.98 (×2) and 3.17 Å. The sheet bends by 0.2 Å across the cell."}, "run_times": ["r²SCAN+rVV10 single point in our DFT code (64 atoms): 26 s on 4 vCPUs (AMD EPYC).", "r²SCAN+rVV10 rough relaxations of the search, up to eight in turn, in our DFT code, 20 runs (65 atoms): 150 to 7,470 s each on 4 vCPUs (AMD EPYC 9755).", "relaxations with a learned potential, and not DFT (65 atoms): 8 s on one shared H100.", "r²SCAN+rVV10 single point in our DFT code, 6 runs (100 to 101 atoms): 32 to 176 s each on 16 vCPUs (AMD EPYC, AMD EPYC 9755).", "r²SCAN+rVV10 relaxation in our DFT code, 16 runs (101 atoms): 129 to 4,947 s each on 16 vCPUs (AMD EPYC 9755, Intel Xeon 6975P-C).", "HSE06 single point in our DFT code (100 atoms): 16 s on one H200.", "HSE06 relaxation in our DFT code, 18 runs (101 atoms): 12 to 57 s each on one H100.", "r²SCAN+rVV10 search for a lower electronic state in our DFT code, 7 runs (101 atoms): 196 to 350 s each on 16 vCPUs (AMD EPYC 9755).", "HSE06 search for a lower electronic state in our DFT code, 7 runs (101 atoms): 30 to 48 s each on one H100.", "screened hybrid single point in our DFT code (100 atoms): 31 s on one H200.", "screened hybrid single point with a search for a lower electronic state in our DFT code, 4 runs (101 atoms): 36 to 105 s each on one H100.", "rev-vdW-DF2 single point in our DFT code (100 atoms): 28 s on 16 vCPUs (AMD EPYC).", "rev-vdW-DF2 relaxation with a search for a lower electronic state in our DFT code, 4 runs (101 atoms): 155 to 529 s each on 16 vCPUs (AMD EPYC 9755).", "r²SCAN+rVV10 spin–orbit single point in our DFT code (100 atoms): 14 s on one H100.", "r²SCAN+rVV10 spin–orbit single point with a search for a lower electronic state in our DFT code, 4 runs (101 atoms): 11 to 26 s each on one H100."]}